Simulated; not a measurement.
{"formula": "Ce2InBr8", "space_group": "C2/m", "property": "orbital make-up of the electronic states", "method": {"name": "r²SCAN+U (U = 1 eV on Ce), with Löwdin's projections of the states", "program": "dft", "known_error": "We haven't tested it with a U on an f shell, and without a U another choice of orbitals often changes a share by 10 to 60% of itself, and typically moves a centre by 0.1 eV, or by 0.3 for an early metal's d and 0.7 for a metal's p."}, "notes": ["The DFT code projects the states on free atoms' orbitals, made orthogonal by Löwdin's method, and our own script averages over energy, so counts and shares are approximate.", "A shell's centre is the mean energy of the middle 80% of its filled states, over all its element's atoms, and its marks are the means around their 10% and 90% points. Its count includes its share of the bonds, so a formally empty shell has one too.", "Energies are from the valence-band top, and states are counted down to −12 eV, or −17 for Ce 5d, In 5s, In 5p and Br 4p. A shell may have gaps between its marks, so its centre is a mean and needn't be a level. Weight in a distant band can pull a mark far out, and the centre too.", "The U lowers the filled states of the shell that it acts on and raises the empty ones, so these figures depend on its size.", "The shares of the highest filled and the lowest empty state are means over any states that are degenerate with them. Those within 0.3 eV can differ, since a flatter band nearby can outweigh that state.", "The rest of the states lies in shells that aren't named, such as most elements' outer s, or in no orbital, as between the atoms. Most metals' empty p shells aren't projected on, so their neighbours' counts and shares take in part of that weight.", "The d shell of Ce is wide enough to take in part of the neighbours' states, so its weight in the filled states can be too high.", "These states are calculated without spin–orbit coupling, which would split Br 4p, Ce 4f and In 5p.", "The remaining notes are on the crystal's structure and ground state.", "In our tests on UO₂, CeO₂ and CeF₃, the gap in r²SCAN+U was about 1 to 3 eV too narrow (against the measured gaps in Chen and Kaltsoyannis, J. Phys. Chem. C 126, 11426, 2022; Lukens et al., Chemical Science, 2023; and Itoh et al., Journal of Luminescence, 2009).", "r²SCAN+U can choose the wrong magnetic order, or give one to a crystal that really has none."], "caution": "The crystal's structure or ground state is in some doubt; see the notes after the results.", "values": {"filled_shells": {"Ce 5d": {"electrons_per_atom": 1.6, "centre_eV": null, "lower_mark_eV": null, "upper_mark_eV": -2.6}, "Ce 4f": {"electrons_per_atom": 1.2, "centre_eV": -1.2, "lower_mark_eV": -2.7, "upper_mark_eV": -1.0}, "In 5s": {"electrons_per_atom": 1.4, "centre_eV": -4.34, "lower_mark_eV": -8.6, "upper_mark_eV": -0.1}, "In 5p": {"electrons_per_atom": 1.2, "centre_eV": null, "lower_mark_eV": null, "upper_mark_eV": -3.3}, "Br 4p": {"electrons_per_atom": 5.3, "centre_eV": -3.24, "lower_mark_eV": -4.5, "upper_mark_eV": -2.1}}, "shares_within_0.3_eV_of_the_valence_band_top_percent": {"In 5s": 43, "Br 4p": 34, "Ce 5d": 9, "Ce 4f": 7, "the rest": 7}, "shares_within_0.3_eV_of_the_conduction_band_bottom_percent": {"In 5s": 45, "Br 4p": 32, "Ce 5d": 9, "Ce 4f": 8, "the rest": 6}, "shares_of_the_highest_filled_state_percent": {"In 5s": 42, "Br 4p": 38, "Ce 4f": 9, "Ce 5d": 5, "the rest": 6}, "shares_of_the_lowest_empty_state_percent": {"In 5s": 46, "Br 4p": 29, "Ce 5d": 13, "Ce 4f": 5, "In 5p": 1, "the rest": 7}}, "structure": {"cell": {"a": 12.231, "b": 9.201, "c": 6.958, "beta": 105.36}, "sites": [["Ce", "4i", 0.3187, 0, 0.5481], ["In", "2a", 0, 0, 0], ["Br", "4i", 0.1297, 0, 0.7292], ["Br", "4i", 0.4369, 0, 0.2292], ["Br", "8j", 0.1604, 0.2024, 0.2536]], "relaxed_in": "r²SCAN+U (U = 1 eV on Ce)", "starting_structure": "a calculated one from the Alexandria database"}, "ground_state": {"method": "r²SCAN+U", "program": "dft", "energy_above_hull_meV_per_atom": 105, "magnetic_order": "antiferromagnetic", "kind_of_order_is_decided_in_this_method": false}, "notes_on_the_results": {"notes": ["Part of Ce 5d lies far down, among the s bands, which pull its lower mark down to −14.2 eV, and can pull its centre too, which comes out at −4.71 eV, so neither is given as a value.", "Part of In 5p lies far down, among the s bands, which pull its lower mark down to −15.6 eV, and can pull its centre too, which comes out at −6.96 eV, so neither is given as a value.", "The remaining notes are on the crystal's structure and ground state.", "The crystal's relaxation moved far from the starting structure.", "The magnetic order is undecided, since the states that were compared may fill their orbitals differently.", "The electrons with a U may settle in several states, and this is the lowest that a search found in this cell."]}, "run_times": {"this_property": ["r²SCAN+U single point with density of states (22 atoms, 60 k-points, 270-point k-mesh for the density of states, spin-polarised): 3.4 min on 16 vCPUs (Intel Xeon)."]}}